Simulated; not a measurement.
{"formula": "Na2SbF5", "space_group": "P2_12_12_1", "property": "electric field gradients and quadrupole couplings", "method": {"name": "r²SCAN", "program": "dft", "known_error": "In our tests on 74 crystals, 83 quadrupole couplings of various elements lay typically 10% from the measured ones, and within 25% four times in five, though small ones can be far off."}, "notes": ["The gradients are for atoms at rest. Vzz is the tensor's principal value of largest size. A coupling is the size of eQVzz/h, for the isotope's tabulated quadrupole moment Q (Stone, IAEA, INDC(NDS)-0833, 2021). A site's number counts its element's sites in the structure's order.", "Spin–orbit coupling is left out, which can move the gradients at and beside Sb. In our tests it moved some heavy elements' by next to nothing, and Bi's in Bi₂Se₃ by over half.", "The remaining notes are on the crystal's structure and ground state.", "The gap of a halide in r²SCAN is typically 25 to 35% too narrow, by our tests."], "caution": "The crystal's structure or ground state is in some doubt; see the notes after the results.", "structure": {"cell": {"a": 5.414, "b": 8.092, "c": 11.098}, "sites": [["Na", "4a", 0.0027, 0.1103, 0.2385], ["Na", "4a", 0.0799, 0.6447, 0.9352], ["Sb", "4a", 0.0128, 0.0766, 0.8797], ["F", "4a", 0.1135, -0.0015, 0.7091], ["F", "4a", 0.1384, 0.5554, 0.4475], ["F", "4a", 0.1811, 0.36, 0.2058], ["F", "4a", 0.1735, 0.3627, 0.627], ["F", "4a", 0.2185, 0.1022, 0.4259]], "relaxed_in": "r²SCAN", "starting_structure": "a calculated one from the Materials Project"}, "values": {"sites": {"Na1": {"Vzz_1e21_V_per_m2": 0.7, "asymmetry": 0.53, "isotope": "23Na", "quadrupole_coupling_size_MHz": 1.76, "highest_NQR_line_MHz": 0.922}, "Na2": {"Vzz_1e21_V_per_m2": 0.65, "asymmetry": 0.61, "isotope": "23Na", "quadrupole_coupling_size_MHz": 1.63, "highest_NQR_line_MHz": 0.865}, "Sb": {"Vzz_1e21_V_per_m2": -26.5, "asymmetry": 0.22, "Vzz_axis": "towards a neighbouring F", "isotope": "121Sb", "quadrupole_coupling_size_MHz": 349, "highest_NQR_line_MHz": 104}, "F1": {"Vzz_1e21_V_per_m2": 8.18, "asymmetry": 0.21}, "F2": {"Vzz_1e21_V_per_m2": 7.55, "asymmetry": 0.17}, "F3": {"Vzz_1e21_V_per_m2": 8.38, "asymmetry": 0.14}, "F4": {"Vzz_1e21_V_per_m2": 11.6, "asymmetry": 0.05}, "F5": {"Vzz_1e21_V_per_m2": 7.94, "asymmetry": 0.08}}}, "ground_state": {"method": "r²SCAN", "program": "dft", "energy_above_hull_meV_per_atom": 0, "magnetic_order": "none"}, "notes_on_the_results": {"notes": ["By Löwdin's projections, Sb's p orbital along the axis of Vzz holds 0.70 electrons, and the two across it 0.44 each on average. These counts move charge from anions to cations, so they compare only between sites with like neighbours, and to about 0.03 electron. In our tests such counts followed large changes of a gradient, but not always those of about 10%.", "The remaining notes are on the crystal's structure and ground state.", "Learned potentials relaxed some other structures of this formula and put them higher, and DFT didn't calculate them, so one may still be lower."]}, "run_times": {"this_property": ["r²SCAN single point with electric field gradients (32 atoms, 90 k-points): 22 s on 16 vCPUs (Intel Xeon).", "r²SCAN single point (32 atoms, 90 k-points): 35 s on 16 vCPUs (AMD EPYC).", "Together these used 15 vCPU-minutes."]}}